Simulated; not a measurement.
{"formula": "TiAuZn4", "space_group": "P6/mmm", "property": "magnetic moments under pressure", "method": {"name": "r²SCAN, from cells of slightly less and more volume with the shape and atoms relaxed, at 0 K", "program": "dft", "known_error": "In our tests of r²SCAN on three strongly magnetic metals, the net moment's fall with pressure was within 12% of the measured one in two of them, but three times too small in YFe₂, and in 29 crystals whose d ln m/d ln V was 1 or more, another meta-GGA found no magnetic order in half, and typically differed by a factor of two in the rest."}, "notes": ["The values leave out spin–orbit coupling."], "caution": "The crystal's structure or ground state is in some doubt; see the notes after the results.", "structure": {"cell": {"a": 4.263, "c": 5.708}, "sites": [["Ti", "1a", 0, 0, 0], ["Au", "1b", 0, 0, 0.5], ["Zn", "4h", "1/3", "2/3", 0.2425]], "relaxed_in": "r²SCAN", "starting_structure": "a calculated one from the Alexandria database"}, "values": {"log_moment_slope_with_log_volume": 5.4, "hydrostatic_bulk_modulus_GPa": 117}, "ground_state": {"method": "r²SCAN", "program": "dft", "energy_above_hull_meV_per_atom": 30, "magnetic_order": "antiferromagnetic"}, "notes_on_the_results": {"notes": ["With 2% less and more volume (steps of 0.02 in ln V), and the shape and atoms relaxed, in the same magnetic order, the pressure changes by +2.46 and −2.21 GPa, which is a bulk modulus of 117 GPa. Each 1% of volume changes a by 0.30% and c by 0.40%.", "The integral of the spin density's size, which is 0.13 μB per atom, changes by −10.32% when squeezed and by +11.30% when stretched, so d ln m/d ln V is 5.40.", "The remaining notes are on the crystal's structure and ground state.", "Only some starts reach its moments, and DFT often gives such a metal moments that the real one lacks, so this one's may not be real."]}, "run_times": {"this_property": ["r²SCAN relaxation in a fixed cell, 6 runs (12 atoms, 480 k-points, spin-polarised): from 15 s (1 step) to 37 s (3 steps) on 16 vCPUs (AMD EPYC), summing to 2.4 min."]}}